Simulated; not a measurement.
{"formula": "LaGaSn2", "space_group": "P4/mmm", "property": "plasma frequency and Fermi velocity", "method": {"name": "r²SCAN", "program": "The DFT code and BoltzTraP2 26.3.1", "known_error": "In our tests on 28 metals, its plasma frequencies missed the measured ones by 13% in the median and were mostly too high, most of all in the magnets Fe and FeSn, at 1.7 and 2.6 times the measured."}, "notes": ["BoltzTraP2 interpolated the bands from 8820 irreducible k-points. The sums over the Fermi surface are at 300 K, without spin–orbit coupling. The plasma frequency is Drude's, unscreened. All electrons are taken to have one mean free path λ, which isn't calculated. Correlations that make electrons heavier are left out.", "The remaining notes are on the crystal's structure and ground state.", "r²SCAN puts grey tin, the reference for Sn, about 0.1 eV per atom too far below white tin, the metal (against the real difference in Mehl et al., arXiv:2010.07168). So a metal's formation energy can be about 0.1 eV too high for each Sn atom, as our fit to measured intermetallics also finds, with a wide scatter. That changes its energy above the hull only where elemental Sn is a competing phase."], "structure": {"cell": {"a": 4.616, "c": 4.845}, "sites": [["La", "1a", 0, 0, 0], ["Ga", "1c", 0.5, 0.5, 0], ["Sn", "2e", 0, 0.5, 0.5]], "relaxed_in": "r²SCAN", "starting_structure": "a calculated one from the Alexandria database"}, "values": {"plasma_frequency_eV": 5.52, "rms_fermi_velocity_1e5_m_per_s": 8.83, "resistivity_times_mean_free_path_1e-16_ohm_m2": 15.1, "lowest_plasma_frequency_eV": 4.48, "highest_plasma_frequency_eV": 5.97, "resistivity_times_mean_free_path_along_best_axis_1e-16_ohm_m2": 13.3, "resistivity_times_mean_free_path_along_worst_axis_1e-16_ohm_m2": 20.5}, "ground_state": {"method": "r²SCAN", "program": "dft", "energy_above_hull_meV_per_atom": 53, "magnetic_order": "none"}, "notes_on_the_results": {"notes": ["The plasma frequency is 5.97 eV in the ab plane and 4.48 along c, with a root mean square of 5.52. On their own k-mesh, these sums have 0.39 states per eV and atom at the Fermi level.", "The resistivity times λ is 13.3 × 10⁻¹⁶ Ω m² in the ab plane and 20.5 along c, with a harmonic mean of 15.1."]}, "run_times": {"this_property": ["r²SCAN single point with band energies, 8 runs (4 atoms, 432 k-points): from 9 s (bands at 80 k-points) to 16 s (bands at 320 k-points) on 4 vCPUs (AMD EPYC), summing to 1.8 min.", "r²SCAN single point with band energies, 5 runs (4 atoms, 432 k-points): from 9 s (bands at 1,200 k-points) to 20 s (bands at 3,234 k-points) on 16 vCPUs, summing to 82 s.", "BoltzTraP2, band interpolation and Boltzmann transport, 4 runs (4 atoms, 3 bands): from 7 s (80 irreducible k-points) to 21 s (1,200 irreducible k-points) on 4 vCPUs (Intel Xeon), summing to 44 s.", "BoltzTraP2, band interpolation and Boltzmann transport, 2 runs (4 atoms, 3 bands): 61 s (3,234 irreducible k-points) and 6.9 min (8,820 irreducible k-points) on 32 vCPUs (AMD EPYC).", "Together these used 4.8 vCPU-hours."]}}